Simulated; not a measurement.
{"formula": "Sr2Au2SbP", "space_group": "P-6m2", "property": "plasma frequency and Fermi velocity", "method": {"name": "r²SCAN+rVV10", "program": "The DFT code and BoltzTraP2 26.3.1", "known_error": "In our tests on 28 metals, its plasma frequencies missed the measured ones by 13% in the median and were mostly too high, most of all in the magnets Fe and FeSn, at 1.7 and 2.6 times the measured."}, "caution": "Some of these results are doubtful; see the notes after them.", "values": {"plasma_frequency_eV": null, "rms_fermi_velocity_1e5_m_per_s": null, "resistivity_times_mean_free_path_1e-16_ohm_m2": null}, "structure": {"cell": {"a": 4.538, "c": 8.534}, "sites": [["Sr", "2g", 0, 0, 0.2364], ["Au", "1c", "1/3", "2/3", 0], ["Au", "1f", "2/3", "1/3", 0.5], ["Sb", "1d", "1/3", "2/3", 0.5], ["P", "1e", "2/3", "1/3", 0]], "relaxed_in": "r²SCAN+rVV10", "starting_structure": "a calculated one from the Open Quantum Materials Database"}, "ground_state": {"method": "r²SCAN+rVV10", "program": "dft", "energy_above_hull_meV_per_atom": 48, "magnetic_order": "none"}, "notes_on_the_results": {"notes": ["The sums over the Fermi surface are at 300 K, without spin–orbit coupling. The plasma frequency is Drude's, unscreened. All electrons are taken to have one mean free path λ, which isn't calculated. Correlations that make electrons heavier are left out. The figures below failed a check, so they are only a guide, and aren't given as values.", "The plasma frequency is 1.84 eV in the ab plane and 0.22 along c, with a root mean square of 1.51. The root-mean-square velocity is 5.94 × 10⁵ m/s. On their own k-mesh, these sums have 0.062 states per eV and atom at the Fermi level.", "The resistivity times λ is 97.9 × 10⁻¹⁶ Ω m² in the ab plane and 4400 along c, with a harmonic mean of 145. A product of over 999 isn't given as a value, since it is only rough, and the k-mesh's noise can make it far too low.", "These figures aren't settled: between the two densest k-meshes that were used, the lowest, the middle and the highest plasma frequency differ by 0.00, 0.11 and 0.11 eV, and their root mean square by 6%.", "These figures fail our check of the slopes at some points, where the interpolated ones are about 7% too shallow."]}, "run_times": {"this_property": ["r²SCAN+rVV10 single point with band energies, 2 runs (6 atoms, 405 k-points): 20 s (bands at 56 k-points) and 30 s (bands at 135 k-points) on 4 vCPUs (AMD EPYC).", "r²SCAN+rVV10 single point with band energies, 18 runs (6 atoms, 405 k-points): from 11 s (bands at 264 k-points) to 52 s (bands at 2,156 k-points) on 16 vCPUs, summing to 8.0 min.", "BoltzTraP2, band interpolation and Boltzmann transport, 5 runs (6 atoms): from 3 s (3 bands, 135 irreducible k-points) to 28 s (4 bands, 1,848 irreducible k-points) on 4 vCPUs (Intel Xeon), summing to 45 s.", "BoltzTraP2, band interpolation and Boltzmann transport, 2 runs (6 atoms, 4 bands): 2.1 min (4,800 irreducible k-points) and 18 min (12,936 irreducible k-points) on 32 vCPUs (Intel Xeon).", "Together these used 13 vCPU-hours."]}}